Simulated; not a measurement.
{"formula": "GaAl4P5", "space_group": "Imm2", "property": "point defect", "of": {"defect": "P vacancy", "site": ["P", "2b", 0, 0.5, 0.7497]}, "method": {"name": "HSE06 supercell at one k-point, with the atoms held where r²SCAN left them after a search in PBEsol, and corrected for its size", "program": "VASP 6.6.1, with our DFT code for the band gap and the permittivities, and pydefect 0.10.1 for the correction", "known_error": "Seven anion vacancies' levels were 0.5 eV from measured ones on average."}, "notes": ["Charges from +3 to −3 were calculated, in a supercell of 50 atoms whose images lie 9.5 Å apart. There, at one mean-value k-point, away from Γ, VASP relaxed 21 defect structures with PBEsol, and then, with r²SCAN, the best at each charge that the defect held. A relaxation stops, often at its first step in the second functional, once it is predicted to gain under 4 meV more in the first or 8 meV in the second, and that gain is counted. One that runs out of steps may have up to 50 meV left. The size correction (after Kumagai and Oba) uses a static permittivity of 9.9. Of three sites it is on the one that is lowest at a charge of +3, by 0.21 and 0.41 eV in PBEsol. Its other charges were started only there, and on another site its levels may differ.", "VASP then ran HSE06 on six of the defect's structures and on the perfect cell, with the atoms held. Those are the states that were stable in r²SCAN or might become so, and the hybrid hasn't tested any other charge. The valence-band top is the perfect cell's highest level, moved by r²SCAN's step from its k-point to the true top, and the gap of 2.3 eV is HSE06's by our DFT code.", "The remaining notes are on the crystal's structure and ground state.", "The gap in r²SCAN is typically 20 to 30% too narrow, by our tests."], "structure": {"cell": {"a": 3.873, "b": 19.354, "c": 5.471}, "sites": [["Ga", "2a", 0, 0, 0], ["Al", "4d", 0, 0.1998, 0.0002], ["Al", "4d", 0, 0.4002, 0], ["P", "2b", 0, 0.5, 0.7497], ["P", "4d", 0, 0.0999, 0.7497], ["P", "4d", 0, 0.3, 0.7502]], "relaxed_in": "r²SCAN", "starting_structure": "a guess, made by putting other elements into another crystal's structure, and relaxing or resizing it with learned potentials"}, "values": {"host_band_gap_eV": 2.27, "stable_charges": [3, 1, -1], "further_charges_may_be_stable": true, "transition_levels": [{"charges": "+3/+1", "above_valence_band_eV": 0.4, "below_conduction_band_eV": 1.87}, {"charges": "+1/-1", "above_valence_band_eV": 1.6, "below_conduction_band_eV": 0.67}]}, "ground_state": {"method": "r²SCAN", "program": "our DFT code", "energy_above_hull_meV_per_atom": 2, "magnetic_order": "none"}, "notes_on_the_results": {"notes": ["As the Fermi level rises through the gap, the defect's charge goes from +3 to +1, then −1. (+3/+1) lies 0.40 eV above the valence-band top and 1.87 eV below the conduction-band bottom. It takes more than one electron at once, but there the charge +2 lies 0.07 eV higher, so near that a negative U isn't shown. (+1/−1) lies 1.60 eV above the valence-band top and 0.67 eV below the conduction-band bottom. It takes more than one electron at once, but there the charge 0 lies 0.07 eV higher, so near that a negative U isn't shown.", "Counting from the valence-band top, the study from r²SCAN's energies, in the same gap, has (+3/+1) at 0.37 eV; (+1/−1) at 1.63 eV.", "At a charge of +3, its 2 nearest Ga (at first 2.37 Å away) move about 0.55 Å outwards, and its 2 nearest Al (at first 2.37 Å away) move about 0.55 Å outwards. At a charge of +1, its 2 nearest Ga (at first 2.37 Å away) move by under 0.05 Å on average, and its 2 nearest Al (at first 2.37 Å away) move about 0.05 Å inwards. At a charge of −1, its 2 nearest Ga (at first 2.37 Å away) move about 0.35 Å inwards, and its 2 nearest Al (at first 2.37 Å away) move about 0.3 Å inwards."]}, "run_times": {"this_property": ["Our DFT code, r²SCAN single point (10 atoms, 48 k-points): 7 s on 4 vCPUs (AMD EPYC).", "Our DFT code, HSE06 single point with band energies (10 atoms, 64 k-points, bands at 2 k-points): 63 s on 16 vCPUs (AMD EPYC).", "Our DFT code, r²SCAN single point with band energies (10 atoms, 144 k-points, bands at 4 k-points): 11 s on 4 vCPUs (AMD EPYC).", "Our DFT code, r²SCAN DFPT Γ-point phonons, permittivity and Born charges with their ground state (10 atoms, 80 k-points, further k-points of its own for the field's response): 35 s on 16 vCPUs (AMD EPYC).", "pydefect, finite-size charge corrections, 29 runs: 2 to 4 s each on 4 vCPUs, summing to 71 s.", "Its runs, timed or not, include those on the perfect crystal, and the semilocal search for the defect's structures."]}}